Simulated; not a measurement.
{"formula": "AgZn3GaS5", "space_group": "P1", "property": "band gap under pressure", "method": {"name": "r²SCAN, from cells of slightly less and more volume with the shape and atoms relaxed, at 0 K", "program": "dft", "known_error": "In our tests of r²SCAN on nine mostly stiff crystals without moments, the gap's dE/d ln V was on average 1.0 eV from the measured one and its dE/dP 7 meV per GPa, though a soft crystal's error per GPa can be many times that."}, "notes": ["The remaining notes are on the crystal's structure and ground state.", "r²SCAN puts Cu's and Ag's filled d levels too high, so such a compound's gap is typically 0.6 to 1.1 eV too narrow, and can close."], "structure": {"cell": {"a": 6.339, "b": 6.667, "c": 10.193, "alpha": 70.97, "beta": 90, "gamma": 89.96}, "sites": [["Ag", "1a", 0, 0, 0], ["Ag", "1a", 0.4981, 0.1329, 0.4015], ["Zn", "1a", 0.0056, 0.7866, 0.407], ["Zn", "1a", 0.0064, 0.4077, 0.1982], ["Zn", "1a", 0.497, 0.3434, 0.9973], ["Zn", "1a", 0.5087, 0.9243, 0.8072], ["Zn", "1a", 0.512, 0.5241, 0.6027], ["Zn", "1a", 1.0029, 0.596, 0.8029], ["Ga", "1a", 0.0052, 0.1915, 0.6002], ["Ga", "1a", 0.5057, 0.7268, 0.2027], ["S", "1a", 0.1007, 0.1283, 0.4016], ["S", "1a", 0.1356, 0.5154, 0.6051], ["S", "1a", 0.1349, 0.3567, 1.0011], ["S", "1a", 0.1393, 0.9303, 0.784], ["S", "1a", 0.1457, 0.7206, 0.2161], ["S", "1a", 0.6025, 0.9985, 0.0085], ["S", "1a", 0.6338, 0.6, 0.7976], ["S", "1a", 0.6369, 0.7737, 0.4], ["S", "1a", 0.6377, 0.4181, 0.1877], ["S", "1a", 0.6456, 0.1926, 0.6179]], "relaxed_in": "r²SCAN", "starting_structure": "a calculated one from the Materials Project"}, "values": {"gap_slope_with_pressure_meV_per_GPa": 57.2, "gap_slope_with_log_volume_eV": -4.23, "least_direct_gap_slope_with_log_volume_eV": -4.23, "hydrostatic_bulk_modulus_GPa": 73.8}, "ground_state": {"method": "r²SCAN", "program": "dft", "energy_above_hull_meV_per_atom": 13, "band_gap_eV": 2.17, "magnetic_order": "none"}, "notes_on_the_results": {"notes": ["With 2% less and more volume (steps of 0.02 in ln V), and the shape and atoms relaxed, the pressure changes by +1.54 and −1.41 GPa, which is a bulk modulus of 73.8 GPa. Each 1% of volume changes a by 0.30%, b by 0.36% and c by 0.34%, and the angles too.", "The r²SCAN gap changes by +85 meV when squeezed and by −84 meV when stretched, so dE/d ln V is −4.23 eV and dE/dP is 57.2 meV per GPa.", "The gap stays direct, so the least direct gap has nearly the same slope."]}, "run_times": {"this_property": ["r²SCAN relaxation in a fixed cell, 9 runs (20 atoms, 90 k-points): from 31 s (1 step) to 70 s (5 steps) on 16 vCPUs (AMD EPYC), summing to 8.1 min.", "r²SCAN single point with band energies, 3 runs (20 atoms, 24 k-points): from 17 s to 21 s (both of those: bands at 61 k-points) on 16 vCPUs (AMD EPYC), summing to 55 s.", "Together these used 2.4 vCPU-hours."]}}